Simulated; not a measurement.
{"formula": "Rb2CrF5", "space_group": "Pnma", "property": "orbital make-up of the electronic states", "method": {"name": "r²SCAN+U (U = 1 eV on Cr), with Löwdin's projections of the states", "program": "our DFT code", "known_error": "In our tests on eleven compounds of Cr to Ni, VASP's U, which acts on other orbitals than our DFT code's, gave the d states 1 to 9 points more of the valence edge, in one made the lowest empty state another band's, and moved the d states' centre up by up to 0.4 eV and the anion's p down by up to 0.6 in the five where those were compared, while another choice of orbitals often changes a share by 10 to 60% of itself."}, "notes": ["Our DFT code projects the states on free atoms' orbitals, made orthogonal by Löwdin's method, and our own script averages over energy, so counts and shares are approximate.", "A shell's centre is the mean energy of the middle 80% of its filled states, over all its element's atoms, and its marks are the means around their 10% and 90% points. Its count includes its share of the bonds, so a formally empty shell has one too.", "What a shell has below the lowest energy that is counted, as in the 2s bands of N, O and F, is left out, so its count can be short.", "Energies are from the valence-band top, and states are counted down to −12 eV, or −17 for Rb 4p. A shell may have gaps between its marks, so its centre is a mean and needn't be a level. Weight in a distant band can pull a mark far out, and the centre too.", "The U lowers the filled states of the shell that it acts on and raises the empty ones, so these figures depend on its size.", "The shares of the highest filled and the lowest empty state are means over any states that are degenerate with them. Those within 0.3 eV can differ, since a flatter band nearby can outweigh that state.", "The rest of the states lies in shells that aren't named, such as most elements' outer s, or in no orbital, as between the atoms. Most metals' empty p shells aren't projected on, so their neighbours' counts and shares take in part of that weight.", "These states are calculated without spin–orbit coupling, which would split Rb 4p.", "The remaining notes are on the crystal's structure and ground state.", "In our tests on five chlorides and bromides, the gap in r²SCAN with a U was up to 1.5 eV too narrow. We have tested no fluoride, whose gap may be several eV too narrow.", "r²SCAN+U can choose the wrong magnetic order, or give one to a crystal that really has none."], "structure": {"cell": {"a": 7.483, "b": 5.75, "c": 11.996}, "sites": [["Rb", "4c", 0.0103, 0.25, 0.2243], ["Rb", "4c", 0.352, 0.25, 0.9162], ["Cr", "4c", 0.3424, 0.25, 0.5618], ["F", "4a", 0, 0, 0], ["F", "4c", 0.2126, 0.25, 0.4235], ["F", "4c", 0.4863, 0.25, 0.6905], ["F", "8d", 0.1955, 0.0137, 0.6181]], "relaxed_in": "r²SCAN+U (U = 1 eV on Cr)", "starting_structure": "a measured one from the Crystallography Open Database"}, "values": {"filled_shells": {"Rb 4p": {"electrons_per_atom": 6.0, "centre_eV": -8.69, "lower_mark_eV": -9.0, "upper_mark_eV": -8.3}, "Cr 3d": {"electrons_per_atom": 3.9, "centre_eV": -1.96, "lower_mark_eV": -4.8, "upper_mark_eV": 0.0}, "F 2p": {"electrons_per_atom": 5.7, "centre_eV": -3.28, "lower_mark_eV": -4.9, "upper_mark_eV": -2.2}}, "shares_within_0.3_eV_of_the_valence_band_top_percent": {"Cr 3d": 67, "F 2p": 29, "the rest": 4}, "shares_within_0.3_eV_of_the_conduction_band_bottom_percent": {"Cr 3d": 76, "F 2p": 16, "the rest": 8}, "shares_of_the_highest_filled_state_percent": {"Cr 3d": 66, "F 2p": 31, "the rest": 3}, "shares_of_the_lowest_empty_state_percent": {"Cr 3d": 76, "F 2p": 16, "the rest": 8}}, "ground_state": {"method": "r²SCAN+U", "program": "our DFT code", "energy_above_hull_meV_per_atom": 0, "magnetic_order": "antiferromagnetic"}, "notes_on_the_results": {"notes": ["The highest energy at which Rb 4p holds most of the states is −8.44 eV, and the next band begins 2.55 eV above that."]}, "run_times": {"this_property": ["Our DFT code, r²SCAN+U single point with density of states (32 atoms, 60 k-points, 400-point k-mesh for the density of states, spin-polarised): 5.8 min on 16 vCPUs (AMD EPYC)."]}}